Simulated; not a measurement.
{"material": "AlN with Y on 25% of the cation sites, with the dopants in quasi-random arrangement 3, stress-free", "series": ["AlN with 12 Y on cation sites, in a cell of 48 formula units, stress-free: the dopants' arrangement changes", "AlN with 12 X on cation sites, in a cell of 48 formula units, with the dopants in quasi-random arrangement 3, stress-free: the element X changes", "AlN with n Y on cation sites, in a cell of 48 formula units, with the dopants in quasi-random arrangement 3, stress-free: the number n changes"], "method": "Plane-wave PAW DFT in our DFT code, with static nuclei, in a neutral periodic cell of 48 formula units, Al36Y12N48. Structures were searched with the learned potential PET-MAD, which also proposed the steps, and relaxed on r²SCAN+rVV10's forces at the k-point (¼, ¼, ¼). Values in r²SCAN, PBEsol and LDA are each relaxed again in that functional, on its own lattice, and HSE06's are single points on the r²SCAN+rVV10 structures. Energies, gaps and charges are taken on four k-points that include Γ, after a search for lower electronic states, which also tries spin in the main method, and in the others if the gap is narrow. A gap is between the last filled and the first empty level there, a defect's included. The smooth cutoff is centred at 570 eV, or 510 eV in HSE06. The cell's size and c/a are free, and it keeps its hexagonal or cubic shape. The cations are in one fixed quasi-random arrangement. Coordinations are Hoppe's effective ones, with their weighted bond lengths. The layered structure is the wurtzite's own cell, relaxed with each column's mean buckling held at zero, so it needn't be a minimum. Rock salt and zinc blende have a quasi-random arrangement of their own. Two cells' levels are lined up by the mean electrostatic potential at their N atoms. There is no vibrational, surface or interface energy.", "known_errors": ["The checks against measurements give mean differences, for r²SCAN+rVV10 unless another method is named. Our marks were set beforehand. A value's is in brackets, and changes between compositions or stresses have to be within 50% of their size, with 80% going the right way.", "The lattice constant a, against AlScN and GaScN films: 0.8% off on 13 values (mark 1%); the changes are 31% off; 9 of 9 go the right way. This met our marks.", "The ratio c/a, against AlScN, AlBN, GaScN and ZnMgO films: 0.9% off on 20 values (mark 1.5%); the changes are 33% off; 12 of 12 go the right way. This met our marks.", "The HSE06 gap, against AlScN, AlBN, AlYN and ZnMgO films: 12% off on 13 values (mark 10%); the changes are 39% off; 7 of 8 go the right way. This missed our marks.", "The dopant's share past which rock salt is lower than wurtzite, against where it first appears in films: 33% off on 4 values (mark 25%). This missed our marks. It's 49% against 35 to 40% in AlScN, 37% against 58% in ZnMgO, and 19% against 30% in AlCrN.", "Other dopants weren't checked, nor the effects of vacancies or strain.", "VASP's r²SCAN+rVV10 differs by 1% on 7 energies (of 339 meV per formula unit on average).", "In undoped crystals, on 33 energies (of 350 meV per formula unit on average), the differences from the RPA are 3% for r²SCAN+rVV10, 5% for r²SCAN, 9% for PBEsol, 6% for LDA and 4% for HSE06.", "A doped cell's stress-free phases are searched twice, the second time harder. So a lower form may remain.", "Another quasi-random arrangement of the dopants changed 36 energies between phases by 5% on average, and 27 meV per formula unit at most."], "energy_over_the_wurtzite_phase_meV_per_formula_unit": {"layered hexagonal (held flat)": {"r²SCAN+rVV10": 188.3, "r²SCAN": 195.9, "PBEsol": 147.4, "LDA": 146.9, "HSE06": 182.0, "methods_agree_on_the_sign": "yes"}, "rock salt": {"r²SCAN+rVV10": 312.8, "r²SCAN": 347.4, "PBEsol": 228.3, "LDA": 221.7, "HSE06": 315.5, "methods_agree_on_the_sign": "yes"}, "zinc blende": {"r²SCAN+rVV10": 50.8, "r²SCAN": 50.5, "PBEsol": 51.6, "LDA": 52.6, "HSE06": 55.9, "methods_agree_on_the_sign": "yes"}}, "lowest_of_these": {"r²SCAN+rVV10": "wurtzite", "r²SCAN": "wurtzite", "PBEsol": "wurtzite", "LDA": "wurtzite", "HSE06": "wurtzite"}, "changes": {"from": "AlN with Y on 25% of the cation sites, stress-free", "the wurtzite phase's own energy, in meV per formula unit": {"r²SCAN+rVV10": 45.2, "r²SCAN": 45.0, "PBEsol": 39.6, "LDA": 40.8, "HSE06": 44.5, "methods_agree_on_the_sign": "yes"}, "the layered hexagonal (held flat) phase's energy over the wurtzite phase's, in meV per formula unit": {"r²SCAN+rVV10": -45.9, "r²SCAN": -46.0, "PBEsol": -41.3, "LDA": -43.8, "HSE06": -44.5, "methods_agree_on_the_sign": "yes"}, "the rock salt phase's energy over the wurtzite phase's, in meV per formula unit": {"r²SCAN+rVV10": -32.2, "r²SCAN": -34.1, "PBEsol": -27.2, "LDA": -27.6, "HSE06": -31.4, "methods_agree_on_the_sign": "yes"}, "the zinc blende phase's energy over the wurtzite phase's, in meV per formula unit": {"r²SCAN+rVV10": -66.8, "r²SCAN": -66.5, "PBEsol": -58.6, "LDA": -60.2, "HSE06": -66.5, "methods_agree_on_the_sign": "yes"}, "the wurtzite phase's gap, in eV": {"r²SCAN+rVV10": 0.02, "r²SCAN": 0.0, "PBEsol": -0.07, "LDA": 0.1, "HSE06": -0.01, "methods_agree_on_the_sign": "no"}, "the wurtzite phase's last filled and first empty levels, in eV": {"HSE06": [-0.02, -0.03]}}, "phases": {"wurtzite": {"search": "PET-MAD relaxed 51 starts, of which 51 kept this phase, and r²SCAN+rVV10 refined 2.", "r²SCAN+rVV10": {"a_A": 3.292, "c_A": 5.107, "c_over_a": 1.551, "mean_u": 0.3908, "least_and_most_buckling_of_a_column_A": [0.25, 0.7], "volume_per_cation_site_A3": 23.96, "by_element": {"Al": {"coordination": 3.9, "bond_A": 1.918, "bader_charge_e": 2.48}, "Y": {"coordination": 4.1, "bond_A": 2.21, "bader_charge_e": 1.96}, "N": {"coordination": 3.5, "bond_A": 1.948, "bader_charge_e": -2.35}}}, "r²SCAN": {"a_A": 3.296, "c_A": 5.118}, "PBEsol": {"a_A": 3.297, "c_A": 5.098}, "LDA": {"a_A": 3.271, "c_A": 5.056}, "gap_eV": {"r²SCAN+rVV10": 3.38, "r²SCAN": 3.4, "PBEsol": 2.82, "LDA": 2.97, "HSE06": 4.13}}, "layered hexagonal (held flat)": {"r²SCAN+rVV10": {"a_A": 3.477, "c_A": 4.41, "c_over_a": 1.268, "mean_u": 0.5, "least_and_most_buckling_of_a_column_A": [0.0, 0.0], "volume_per_cation_site_A3": 23.09, "by_element": {"Al": {"coordination": 4.2, "bond_A": 1.965, "bader_charge_e": 2.5}, "Y": {"coordination": 4.7, "bond_A": 2.235, "bader_charge_e": 1.96}, "N": {"coordination": 4.0, "bond_A": 2.002, "bader_charge_e": -2.36}}}, "r²SCAN": {"a_A": 3.482, "c_A": 4.421}, "PBEsol": {"a_A": 3.488, "c_A": 4.383}, "LDA": {"a_A": 3.462, "c_A": 4.341}, "gap_eV": {"r²SCAN+rVV10": 2.31, "r²SCAN": 2.35, "PBEsol": 1.91, "LDA": 1.87, "HSE06": 3.03}, "last_filled_and_first_empty_levels'_shifts_from_the_wurtzite_phase_eV": {"HSE06": [0.94, -0.16]}}, "rock salt": {"search": "PET-MAD relaxed 51 starts, of which 51 kept this phase, and r²SCAN+rVV10 refined 3.", "r²SCAN+rVV10": {"a_A": 4.34, "volume_per_cation_site_A3": 20.44, "by_element": {"Al": {"coordination": 5.0, "bond_A": 2.026, "bader_charge_e": 2.5}, "Y": {"coordination": 5.7, "bond_A": 2.306, "bader_charge_e": 1.99}, "N": {"coordination": 4.7, "bond_A": 2.066, "bader_charge_e": -2.37}}}, "r²SCAN": {"a_A": 4.37}, "PBEsol": {"a_A": 4.321}, "LDA": {"a_A": 4.287}, "gap_eV": {"r²SCAN+rVV10": 2.35, "r²SCAN": 2.57, "PBEsol": 1.71, "LDA": 1.65, "HSE06": 3.13}, "last_filled_and_first_empty_levels'_shifts_from_the_wurtzite_phase_eV": {"HSE06": [0.79, -0.21]}}, "zinc blende": {"search": "PET-MAD relaxed 51 starts, of which 51 kept this phase, and r²SCAN+rVV10 refined 2.", "r²SCAN+rVV10": {"a_A": 4.578, "volume_per_cation_site_A3": 23.99, "by_element": {"Al": {"coordination": 4.0, "bond_A": 1.915, "bader_charge_e": 2.48}, "Y": {"coordination": 4.0, "bond_A": 2.22, "bader_charge_e": 1.95}, "N": {"coordination": 3.5, "bond_A": 1.945, "bader_charge_e": -2.35}}}, "r²SCAN": {"a_A": 4.585}, "PBEsol": {"a_A": 4.581}, "LDA": {"a_A": 4.545}, "gap_eV": {"r²SCAN+rVV10": 3.19, "r²SCAN": 3.23, "PBEsol": 2.68, "LDA": 2.68, "HSE06": 3.92}, "last_filled_and_first_empty_levels'_shifts_from_the_wurtzite_phase_eV": {"HSE06": [-0.09, -0.31]}}}, "r²SCAN+rVV10_structure_of_the_wurtzite_phase": {"cell_A": [[9.875, 0.0, 0.0], [0.0, 11.403, 0.0], [0.0, 0.0, 10.214]], "fractional_positions": {"Al": "0.0038 0.0085 0.9971; 0.1623 0.2454 0.9991; 0.9974 0.1652 0.2477; 0.1658 0.3963 0.2489; 0.9954 0.0075 0.5031; 0.1663 0.2553 0.5000; 0.0022 0.1671 0.7515; 0.1663 0.4092 0.7527; 0.0059 0.4825 0.9934; 0.0059 0.4914 0.5133; 0.1613 0.7413 0.5249; 0.9890 0.6548 0.7559; 0.1671 0.9322 0.7563; 0.3365 0.0195 0.0010; 0.4926 0.2551 0.9956; 0.3366 0.1816 0.2447; 0.4898 0.4146 0.2512; 0.4978 0.2606 0.5076; 0.3315 0.1717 0.7569; 0.4877 0.4109 0.7489; 0.3227 0.4778 0.9968; 0.5129 0.9250 0.2574; 0.3250 0.4910 0.5078; 0.3367 0.6527 0.7506; 0.4923 0.9223 0.7543; 0.8407 0.2492 0.9927; 0.6754 0.0160 0.5179; 0.8394 0.2501 0.5151; 0.6661 0.1784 0.7455; 0.8422 0.4100 0.7494; 0.8392 0.7499 0.0010; 0.6631 0.6678 0.2559; 0.8271 0.9233 0.2466; 0.6676 0.4928 0.5154; 0.6705 0.6750 0.7552; 0.8497 0.9123 0.7523", "Y": "0.1611 0.7512 0.9624; 0.0058 0.6558 0.2415; 0.1662 0.9263 0.2378; 0.3277 0.0129 0.4923; 0.4953 0.7564 0.0044; 0.3341 0.6463 0.2547; 0.5051 0.7520 0.4963; 0.6802 0.0037 0.9723; 0.6615 0.1587 0.2570; 0.8240 0.4162 0.2530; 0.6617 0.4973 0.9747; 0.8453 0.7588 0.4898", "N": "0.9754 0.0104 0.1815; 0.1628 0.2359 0.1889; 0.0050 0.1698 0.4422; 0.1626 0.4122 0.4419; 0.0018 0.0047 0.6917; 0.1665 0.2472 0.6902; 0.9994 0.1658 0.9371; 0.1631 0.4032 0.9367; 0.0181 0.4752 0.1776; 0.1768 0.7506 0.1742; 0.0204 0.6471 0.4619; 0.1387 0.8989 0.4589; 0.0044 0.4938 0.6996; 0.1629 0.7503 0.7195; 0.9769 0.6424 0.9460; 0.1728 0.9494 0.9477; 0.3628 0.0201 0.1972; 0.4902 0.2624 0.1822; 0.3350 0.1982 0.4323; 0.4994 0.4203 0.4478; 0.3318 0.0076 0.7060; 0.4939 0.2501 0.6931; 0.3303 0.1754 0.9432; 0.4733 0.4035 0.9286; 0.3230 0.4649 0.1842; 0.5095 0.7628 0.2336; 0.3145 0.6543 0.4734; 0.5259 0.9418 0.4430; 0.3275 0.4904 0.6918; 0.4980 0.7523 0.7189; 0.3370 0.6330 0.9359; 0.4784 0.9351 0.9334; 0.6675 0.9814 0.1835; 0.8451 0.2400 0.1785; 0.6679 0.1800 0.4782; 0.8362 0.4123 0.4738; 0.6731 0.0007 0.7107; 0.8400 0.2474 0.6991; 0.6650 0.1955 0.9344; 0.8536 0.4026 0.9356; 0.6319 0.5148 0.1925; 0.8187 0.7576 0.1964; 0.6781 0.6414 0.4393; 0.8302 0.9517 0.4358; 0.6637 0.4992 0.7092; 0.8363 0.7494 0.7036; 0.6830 0.6870 0.9350; 0.8748 0.9017 0.9334"}}, "run_times": ["one phase's search with PET-MAD, and its r²SCAN+rVV10 relaxations in our DFT code, 6 runs (96 atoms): 129 to 440 s each on 8 vCPUs (AMD EPYC, AMD EPYC 9755, Intel Xeon 6975P-C).", "one route's r²SCAN+rVV10 relaxations and elastic bands in our DFT code, with starts and steps from PET-MAD (96 atoms): 628 s on 8 vCPUs (AMD EPYC 9755).", "r²SCAN+rVV10 single points in our DFT code, with a search for lower electronic states and Bader charges (96 atoms): 810 s on 8 vCPUs (AMD EPYC 9755).", "the phases, bands and saddle relaxed again in r²SCAN, in our DFT code, with steps from PET-MAD (96 atoms): 899 s on 8 vCPUs (AMD EPYC 9755).", "r²SCAN single points in our DFT code, with a search for lower electronic states (96 atoms): 449 s on 8 vCPUs (AMD EPYC 9755).", "the phases, bands and saddle relaxed again in PBEsol, in our DFT code, with steps from PET-MAD (96 atoms): 402 s on 8 vCPUs (AMD EPYC 9755).", "PBEsol single points in our DFT code, with a search for lower electronic states (96 atoms): 84 s on 8 vCPUs (AMD EPYC 9755).", "the phases, bands and saddle relaxed again in LDA, in our DFT code, with steps from PET-MAD (96 atoms): 382 s on 8 vCPUs (AMD EPYC 9755).", "LDA single points in our DFT code, with a search for lower electronic states (96 atoms): 64 s on 8 vCPUs (AMD EPYC 9755).", "HSE06 single points in our DFT code, with a search for lower electronic states (96 atoms): 33 s on one H100."]}